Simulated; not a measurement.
{"formula": "SrPt2ZnGa2", "space_group": "P-3m1", "property": "Bader charges", "method": {"name": "r²SCAN, with Bader's analysis of the density", "program": "our DFT code", "known_error": "In our tests on over 100 crystals, our DFT code's and VASP's mean charges of an element differed by 0.01 e in the median, and by about 0.3 e at most, in perchlorates, where our DFT code's match a calculation with all the electrons."}, "notes": ["A Bader charge is not an oxidation state: in a salt it's usually smaller, and in an alloy it also counts how the atoms share the space.", "Our own script averages the atoms' charges, and gives any maximum of the density on a bond between two like atoms of a non-metal or metalloid to those atoms.", "Electrons between the atoms, as in an electride, count as an atom's unless the density has a maximum there.", "The values leave out spin–orbit coupling."], "values": {"mean_charges_e": {"Sr": 1.44, "Pt": -1.35, "Zn": 0.49, "Ga": 0.38}, "mean_basin_volumes_Å3": {"Sr": 19.3, "Pt": 26.4, "Zn": 12.5, "Ga": 16.1}}, "structure": {"cell": {"a": 4.319, "c": 7.23}, "sites": [["Sr", "1a", 0, 0, 0], ["Pt", "2d", "1/3", "2/3", 0.323], ["Zn", "1b", 0, 0, 0.5], ["Ga", "2d", "1/3", "2/3", 0.6906]], "relaxed_in": "r²SCAN", "starting_structure": "a calculated one from the Alexandria database"}, "ground_state": {"method": "r²SCAN", "program": "our DFT code", "energy_above_hull_meV_per_atom": 27, "magnetic_order": "none"}, "run_times": {"this_property": ["Our DFT code, r²SCAN single point with Bader charges (6 atoms, 972 k-points): 21 s on 4 vCPUs (AMD EPYC)."]}}